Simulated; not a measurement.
{"material": "amorphous Al₀.₆Zn₀.₄O₁.₃ on 4H-SiC", "family": "amorphous insulators on GaN and silicon carbide", "design": {"channel": "4H-SiC", "host": "Al", "guest": "Zn", "share": 0.4, "nitrogen": 0}, "what": "one cell of amorphous Al₀.₆Zn₀.₄O₁.₃", "formula": "Al34Zn23O74", "method": "Quenched from the melt with the learned potential PET-MAD, which also gave the vibrations, and relaxed with its cell in r²SCAN (our DFT code). The gap with vibrations is from one snapshot, so its difference from the gap at rest is noisy. A gap is at Γ. It passes over one filled level for every 20 anions, and up to as many empty ones that are spread over fewer than ten atoms. The optical permittivity is from r²SCAN in VASP.", "check_against_measurements": {"summary": "Barriers for holes were compared with 18 photoemission values from three groups, mostly of simple oxides on GaN. A change of insulator within one group's values was 0.63 eV off, against 1.03 eV for predicting no change, but among the metal oxides alone it was hardly better than predicting no change. Barriers for electrons failed the same check (1.6 eV off, no better than no change), and oxynitrides, the interface's own dipole and the other properties are unchecked.", "properties": {"barrier for holes": {"bar": "missed, with an error in a change of 0.63 eV, where 0.5 was allowed and predicting no change gives 1.03", "least_change_taken_as_resolved": "0.65 eV"}}, "failed": {"barrier for electrons": "an error in a change of 1.63 eV, against a bar of 0.50 and 1.60 for predicting no change"}}, "known_limit": "Against 12 measured cases on GaN and SiC, ten of this method's conduction edges were within about 0.8 eV, as often high as low. MgO's was about 3 eV too low, and that of an oxide of Al and Ti 1.5 eV too high. So a change in the barrier for electrons between insulators was no better than predicting none.", "caveats": ["By our own rule, a cell is partly crystallised if its cations' strongest Bragg peak is over half a perfect crystal's. Glassy ones have 0.15 to 0.4 of it, and some lie between.", "The hybrid's gaps of these glasses can miss those of real films by about 2 eV either way. Silica's is 9.9 eV against a measured 8.9 (Afanas'ev and Stesmans, 2000), and MgO's barriers on GaN are 2.3 eV for holes and 0.1 for electrons, against a measured 1.2 and 2.8 (Supardan and colleagues, 2019)."], "quench_ps": 14.7, "partly_crystallised": false, "density_g_cm3": 3.613, "optical_permittivity_zz": 2.849, "gap_ev": {"r2scan": 2.825, "hse06": 4.029, "dielectric_dependent_pbe0": 5.786, "dielectric_dependent_pbe0_with_vibrations": 5.721}, "cations": {"Al": {"anions_around": 4.353, "median_bond_angstrom": 1.79}, "Zn": {"anions_around": 3.957, "median_bond_angstrom": 1.985}}, "largest_force_left_ev_angstrom": 0.058, "structure_from_learned_potential": {"lattice_angstrom": [[11.867, 0.0, 0.0], [0.0, 11.867, 0.0], [0.0, 0.0, 11.867]], "sites_fractional": [["Al", 0.2488, 0.9849, 0.3715], ["Al", 0.7605, 0.3391, 0.4035], ["Zn", 0.0527, 0.3347, 0.9789], ["O", 0.0505, 0.7347, 0.3913], ["O", 0.9137, 0.2689, 0.0419], ["Al", 0.3686, 0.8118, 0.2929], ["Al", 0.8564, 0.5796, 0.461], ["Al", 0.1663, 0.6928, 0.1232], ["Zn", 0.1457, 0.1951, 0.1588], ["O", 0.2897, 0.0837, 0.4689], ["O", 0.8264, 0.1167, 0.8609], ["Al", 0.0051, 0.3501, 0.4568], ["O", 0.6485, 0.474, 0.1209], ["O", 0.5353, 0.2697, 0.2216], ["O", 0.6273, 0.0127, 0.8251], ["O", 0.6376, 0.6992, 0.7453], ["O", 0.3121, 0.1886, 0.184], ["O", 0.778, 0.0429, 0.0561], ["Zn", 0.8975, 0.7744, 0.7858], ["O", 0.0283, 0.8143, 0.7011], ["Al", 0.7152, 0.5741, 0.7582], ["O", 0.3382, 0.9621, 0.2528], ["Zn", 0.17, 0.5053, 0.5073], ["O", 0.373, 0.1404, 0.8645], ["O", 0.1497, 0.9701, 0.8602], ["Al", 0.6181, 0.5201, 0.5154], ["O", 0.9531, 0.9236, 0.9756], ["O", 0.9907, 0.516, 0.4711], ["O", 0.4581, 0.6068, 0.9268], ["Zn", 0.4702, 0.0053, 0.8981], ["O", 0.4611, 0.0605, 0.6474], ["Zn", 0.151, 0.3874, 0.7349], ["O", 0.1131, 0.365, 0.5746], ["Al", 0.6134, 0.3818, 0.7424], ["O", 0.2874, 0.4995, 0.7281], ["Zn", 0.7962, 0.7599, 0.2728], ["Zn", 0.7921, 0.1402, 0.4912], ["Zn", 0.0217, 0.7344, 0.5554], ["O", 0.8728, 0.2913, 0.4864], ["O", 0.7769, 0.8621, 0.8455], ["Al", 0.9437, 0.5665, 0.0604], ["Al", 0.5435, 0.7059, 0.6261], ["O", 0.1056, 0.9983, 0.3337], ["O", 0.6169, 0.6804, 0.4909], ["Zn", 0.192, 0.219, 0.5318], ["Al", 0.7099, 0.1177, 0.7635], ["O", 0.2871, 0.8456, 0.4198], ["O", 0.1652, 0.2842, 0.8671], ["O", 0.6567, 0.4741, 0.8526], ["Al", 0.8052, 0.185, 0.9977], ["Al", 0.0098, 0.1154, 0.3446], ["Al", 0.0105, 0.5513, 0.3105], ["O", 0.7178, 0.0747, 0.6211], ["Al", 0.3176, 0.0483, 0.6096], ["Zn", 0.6038, 0.0902, 0.0914], ["Al", 0.9187, 0.3245, 0.1907], ["O", 0.5021, 0.8503, 0.8676], ["Al", 0.5523, 0.6641, 0.3477], ["O", 0.87, 0.4668, 0.1425], ["O", 0.99, 0.3962, 0.3063], ["Al", 0.3936, 0.4643, 0.6336], ["O", 0.5552, 0.0165, 0.4417], ["O", 0.6591, 0.2446, 0.4497], ["Al", 0.9768, 0.5751, 0.8451], ["O", 0.8346, 0.6732, 0.0933], ["O", 0.644, 0.0357, 0.241], ["Al", 0.6581, 0.3301, 0.1574], ["O", 0.6369, 0.2417, 0.771], ["Al", 0.2014, 0.6205, 0.7206], ["Al", 0.1587, 0.864, 0.7561], ["O", 0.6637, 0.6571, 0.2507], ["Al", 0.7604, 0.5652, 0.184], ["Al", 0.3931, 0.4996, 0.3734], ["O", 0.618, 0.8673, 0.6294], ["O", 0.516, 0.8148, 0.3064], ["O", 0.8533, 0.6131, 0.7772], ["Zn", 0.2071, 0.6933, 0.3709], ["O", 0.7349, 0.8679, 0.3774], ["O", 0.4567, 0.0363, 0.0589], ["O", 0.54, 0.5025, 0.3862], ["O", 0.8682, 0.6122, 0.3139], ["Al", 0.8231, 0.9777, 0.9274], ["O", 0.2557, 0.7535, 0.2186], ["O", 0.1, 0.8152, 0.0725], ["O", 0.1665, 0.533, 0.3277], ["O", 0.4134, 0.7513, 0.6673], ["O", 0.3302, 0.4489, 0.4982], ["O", 0.7467, 0.4821, 0.4428], ["Zn", 0.0216, 0.8633, 0.304], ["Al", 0.1038, 0.9468, 0.9999], ["O", 0.2293, 0.7393, 0.8051], ["O", 0.185, 0.6614, 0.5746], ["Zn", 0.4017, 0.7314, 0.8345], ["Zn", 0.5785, 0.1593, 0.3451], ["Zn", 0.3187, 0.2753, 0.935], ["O", 0.0799, 0.544, 0.7505], ["O", 0.1412, 0.3557, 0.121], ["O", 0.5008, 0.5591, 0.6077], ["Zn", 0.7379, 0.803, 0.5244], ["Zn", 0.8131, 0.0104, 0.2273], ["O", 0.1897, 0.0445, 0.0725], ["O", 0.6747, 0.237, 0.0432], ["O", 0.8754, 0.0622, 0.3725], ["O", 0.9811, 0.687, 0.9462], ["O", 0.6883, 0.4731, 0.647], ["Zn", 0.3004, 0.7929, 0.5706], ["O", 0.3947, 0.6509, 0.3531], ["Zn", 0.4637, 0.1987, 0.7379], ["Zn", 0.3568, 0.5203, 0.0016], ["O", 0.2357, 0.5662, 0.0872], ["Al", 0.3999, 0.3068, 0.1757], ["Al", 0.2067, 0.4645, 0.196], ["O", 0.3418, 0.4204, 0.2544], ["O", 0.7731, 0.3101, 0.2544], ["Zn", 0.5833, 0.5259, 0.9846], ["O", 0.2501, 0.1656, 0.6713], ["O", 0.981, 0.4745, 0.9485], ["Al", 0.3308, 0.0491, 0.1329], ["O", 0.0749, 0.216, 0.427], ["Al", 0.9423, 0.7896, 0.0581], ["Al", 0.6313, 0.8572, 0.7912], ["Al", 0.5854, 0.0086, 0.5852], ["O", 0.4713, 0.357, 0.699], ["O", 0.8568, 0.6984, 0.548], ["Al", 0.6066, 0.9275, 0.3368], ["O", 0.9946, 0.184, 0.2154], ["O", 0.3973, 0.3647, 0.0366], ["O", 0.9024, 0.8637, 0.1933], ["O", 0.2419, 0.9272, 0.6504], ["O", 0.0442, 0.6128, 0.1672], ["Zn", 0.2069, 0.1198, 0.8202]]}, "structure_after_r2scan": {"lattice_angstrom": [[11.99, -0.06, -0.157], [-0.06, 11.696, -0.124], [-0.157, -0.124, 11.82]], "sites_fractional": [["Al", 0.2477, 0.9852, 0.3704], ["Al", 0.7636, 0.3406, 0.4053], ["Zn", 0.0458, 0.3313, 0.9782], ["O", 0.0572, 0.7268, 0.3793], ["O", 0.9116, 0.2647, 0.046], ["Al", 0.3681, 0.8123, 0.2865], ["Al", 0.8534, 0.5881, 0.4647], ["Al", 0.1559, 0.6898, 0.1142], ["Zn", 0.1429, 0.1934, 0.1617], ["O", 0.2866, 0.0859, 0.4718], ["O", 0.8282, 0.1162, 0.86], ["Al", 0.0031, 0.3517, 0.4641], ["O", 0.6515, 0.4722, 0.1202], ["O", 0.5354, 0.2732, 0.2205], ["O", 0.6259, 0.0157, 0.8244], ["O", 0.6416, 0.7007, 0.7406], ["O", 0.3123, 0.1937, 0.1808], ["O", 0.7766, 0.036, 0.0505], ["Zn", 0.885, 0.776, 0.7321], ["O", 0.0355, 0.8077, 0.691], ["Al", 0.7211, 0.5777, 0.7624], ["O", 0.3342, 0.9637, 0.2512], ["Zn", 0.1822, 0.5002, 0.5054], ["O", 0.3733, 0.1385, 0.8651], ["O", 0.1454, 0.9658, 0.864], ["Al", 0.6191, 0.5181, 0.5134], ["O", 0.9515, 0.9169, 0.974], ["O", 0.9896, 0.5341, 0.4822], ["O", 0.4571, 0.6057, 0.9306], ["Zn", 0.4706, 0.0029, 0.8972], ["O", 0.4597, 0.0642, 0.6466], ["Zn", 0.1524, 0.3871, 0.7406], ["O", 0.1138, 0.3706, 0.5774], ["Al", 0.6169, 0.3846, 0.7434], ["O", 0.2908, 0.4971, 0.7249], ["Zn", 0.7925, 0.7664, 0.2785], ["Zn", 0.7913, 0.1413, 0.4934], ["Zn", 0.0338, 0.7209, 0.5451], ["O", 0.872, 0.296, 0.4957], ["O", 0.7822, 0.867, 0.8217], ["Al", 0.946, 0.5586, 0.0645], ["Al", 0.5431, 0.7053, 0.6229], ["O", 0.1047, 0.9956, 0.3337], ["O", 0.6164, 0.6803, 0.489], ["Zn", 0.1887, 0.2189, 0.5356], ["Al", 0.7108, 0.1183, 0.7633], ["O", 0.2888, 0.8448, 0.4158], ["O", 0.1634, 0.2828, 0.8715], ["O", 0.6602, 0.4801, 0.8552], ["Al", 0.8018, 0.1815, 0.9988], ["Al", 0.0074, 0.1108, 0.3472], ["Al", 0.0124, 0.5625, 0.3224], ["O", 0.7141, 0.075, 0.6195], ["Al", 0.3161, 0.0519, 0.6131], ["Zn", 0.6016, 0.0849, 0.0874], ["Al", 0.9209, 0.3238, 0.1961], ["O", 0.51, 0.8477, 0.8682], ["Al", 0.5532, 0.6628, 0.3432], ["O", 0.8704, 0.4639, 0.147], ["O", 0.9845, 0.4013, 0.319], ["Al", 0.3971, 0.4607, 0.6334], ["O", 0.5487, 0.021, 0.4368], ["O", 0.6604, 0.2489, 0.4512], ["Al", 0.984, 0.5811, 0.8529], ["O", 0.8363, 0.6673, 0.0854], ["O", 0.6438, 0.0369, 0.2382], ["Al", 0.6591, 0.328, 0.158], ["O", 0.6408, 0.2442, 0.7748], ["Al", 0.2057, 0.6189, 0.7221], ["Al", 0.1608, 0.8617, 0.7553], ["O", 0.665, 0.6587, 0.2485], ["Al", 0.763, 0.566, 0.1829], ["Al", 0.3952, 0.4973, 0.3729], ["O", 0.609, 0.8694, 0.6255], ["O", 0.5142, 0.814, 0.2998], ["O", 0.8589, 0.6204, 0.7864], ["Zn", 0.2154, 0.6896, 0.3624], ["O", 0.7286, 0.8744, 0.381], ["O", 0.4523, 0.0322, 0.0591], ["O", 0.5412, 0.5001, 0.3808], ["O", 0.8664, 0.6183, 0.3172], ["Al", 0.8264, 0.9742, 0.9201], ["O", 0.2609, 0.7437, 0.2071], ["O", 0.0904, 0.8274, 0.1006], ["O", 0.1678, 0.5279, 0.3351], ["O", 0.4143, 0.7464, 0.6662], ["O", 0.3367, 0.4393, 0.4951], ["O", 0.7473, 0.4861, 0.444], ["Zn", 0.0338, 0.8547, 0.2819], ["Al", 0.0982, 0.9458, 0.004], ["O", 0.2349, 0.7405, 0.8084], ["O", 0.1925, 0.6579, 0.5756], ["Zn", 0.4063, 0.7291, 0.8339], ["Zn", 0.5766, 0.1641, 0.3431], ["Zn", 0.318, 0.2758, 0.935], ["O", 0.0861, 0.5456, 0.7605], ["O", 0.1261, 0.3543, 0.1283], ["O", 0.5032, 0.5554, 0.6029], ["Zn", 0.7304, 0.8098, 0.5254], ["Zn", 0.811, 0.0132, 0.2252], ["O", 0.187, 0.0476, 0.0725], ["O", 0.6726, 0.2317, 0.0431], ["O", 0.8726, 0.0642, 0.374], ["O", 0.009, 0.6786, 0.9705], ["O", 0.6907, 0.4747, 0.6481], ["Zn", 0.3031, 0.7935, 0.5685], ["O", 0.3961, 0.6497, 0.3545], ["Zn", 0.4696, 0.1993, 0.7478], ["Zn", 0.3517, 0.5272, 0.0044], ["O", 0.2233, 0.5595, 0.0781], ["Al", 0.4015, 0.3119, 0.1729], ["Al", 0.1996, 0.4664, 0.1963], ["O", 0.3389, 0.4254, 0.2488], ["O", 0.774, 0.3068, 0.2563], ["Zn", 0.5811, 0.5244, 0.9861], ["O", 0.2466, 0.1681, 0.6763], ["O", 0.9693, 0.4688, 0.9443], ["Al", 0.329, 0.0515, 0.1315], ["O", 0.0687, 0.2145, 0.4339], ["Al", 0.9371, 0.7874, 0.0614], ["Al", 0.632, 0.8599, 0.7861], ["Al", 0.5796, 0.0127, 0.5812], ["O", 0.475, 0.3568, 0.7024], ["O", 0.8544, 0.7111, 0.5563], ["Al", 0.6028, 0.9308, 0.3328], ["O", 0.9938, 0.1812, 0.2195], ["O", 0.401, 0.3691, 0.0346], ["O", 0.8936, 0.8631, 0.1937], ["O", 0.2448, 0.9276, 0.6541], ["O", 0.0466, 0.6043, 0.1759], ["Zn", 0.205, 0.1155, 0.8224]]}, "run_times": ["r²SCAN and HSE06 on the channel's crystal in our DFT code (8 atoms): 8 s on 16 vCPUs (Intel Xeon).", "melt, quench and vibrations of the glass with PET-MAD, 6 runs (131 atoms): 1,614 to 3,721 s each on 4 vCPUs (AMD EPYC, Intel Xeon).", "r²SCAN relaxation of the glass in our DFT code, 6 runs (131 atoms): 210 to 598 s each on 16 vCPUs (AMD EPYC, Intel Xeon).", "levels of the glass in our DFT code, once with HSE06 and twice with dielectric-dependent PBE0, 6 runs (131 atoms): 362 to 764 s each on 16 vCPUs (AMD EPYC, Intel Xeon).", "melt and quench of the insulator on the channel with PET-MAD, 10 runs (302 atoms): 1,269 to 4,414 s each on 16 vCPUs (AMD EPYC).", "r²SCAN relaxation of the stack in our DFT code, 10 runs (398 atoms): 217 to 685 s each on 16 vCPUs (Intel Xeon)."]}